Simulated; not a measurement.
{"formula": "AgCu2InF8", "space_group": "I-4", "property": "surface energy and band edges", "of": {"face": "(1 0 1)", "terminations": ["F, with Cu at 0.57 Å beneath it as cut", "F, with AgF at 0.14 Å beneath it as cut"]}, "method": {"name": "r²SCAN on a slab", "program": "dft"}, "notes": ["The cut breaks 9.6 Ag–F (2.39 to 2.57 Å), 6.4 Cu–F (1.90 Å) and 3.2 In–F (2.26 Å) bonds per nm², for the two new faces together.", "The slab's two sides differ, so its energy and stress are their means, and any pair of numbers is in the order of the terminations.", "The slab is bare and stoichiometric. A learned potential (PET-OMat) chose its cut and starting positions, from which r²SCAN relaxed it, with its middle held.", "The remaining notes are on the crystal's structure and ground state.", "r²SCAN can choose the wrong magnetic order, or give one to a crystal that really has none."], "caution": "Some of these results are doubtful; see the notes after them.", "structure": {"cell": {"a": 5.406, "c": 10.274}, "sites": [["Ag", "2a", 0, 0, 0], ["Cu", "2b", 0, 0, 0.5], ["Cu", "2c", 0, 0.5, 0.25], ["In", "2d", 0, 0.5, 0.75], ["F", "8g", 0.1277, 0.3004, 0.5689], ["F", "8g", 0.1917, 0.7744, 0.1952]], "relaxed_in": "r²SCAN", "starting_structure": "a calculated one from the Alexandria database", "slab": {"atoms": 36, "thickness_A": 14.4, "surface_cell": {"a": 5.41, "b": 6.4, "gamma": 115.0}}}, "values": {"mean_surface_energy_J_per_m2": null, "ionisation_energy_eV": null, "electron_affinity_eV": null}, "ground_state": {"method": "r²SCAN", "program": "dft", "energy_above_hull_meV_per_atom": 87, "magnetic_order": "ferromagnetic", "kind_of_order_is_decided_in_this_method": false}, "notes_on_the_results": {"notes": ["More than 3.5 Å below the face, neighbouring atoms move 0.7 Å against each other as the slab relaxes, so it may no longer be a piece of this crystal. So its figures are unreliable, and none is given as a value.", "The remaining notes are on the crystal's structure and ground state.", "The magnetic order is undecided, since the lowest states are too close to rank with confidence.", "Without a U, the gap in r²SCAN of a compound with moments on an open d shell can be several times too narrow."], "on_the_method": {"known_error": "None applies, since it gives no value."}}, "run_times": {"this_property": ["The learned potential PET-OMat, first guess at the structure, which DFT may not use (12 atoms): 8 s on 4 vCPUs (AMD EPYC).", "The learned potential PET-OMat, screening and relaxations of candidate slabs, 4 runs (at most 96 atoms): from 1.7 min (1 face) to 8.4 min (12 faces) on 16 vCPUs (AMD EPYC), summing to 15 min.", "r²SCAN single point, 31 runs (spin-polarised): from 23 s (12 atoms, 216 k-points) to 31 min (120 atoms, 50 k-points, cell with vacuum) on 16 vCPUs, summing to 4.3 h.", "r²SCAN single point, 3 runs (12 atoms, spin-polarised): from 69 s (220 k-points) to 74 s (252 k-points) on 4 vCPUs (Intel Xeon), summing to 3.5 min.", "r²SCAN single point (144 atoms, 40 k-points, spin-polarised, cell with vacuum): 22 min on 32 vCPUs (Intel Xeon).", "r²SCAN relaxation in a fixed cell, 12 runs (spin-polarised, cell with vacuum): from 99 s (48 atoms, 12 k-points, 7 steps) to 29 min (108 atoms, 21 k-points, 14 steps) on 16 vCPUs, summing to 1.7 h.", "r²SCAN relaxation in a fixed cell (120 atoms, 28 k-points, spin-polarised, cell with vacuum, 14 steps): 47 min on 32 vCPUs (Intel Xeon).", "r²SCAN single point with band energies, 3 runs (spin-polarised, cell with vacuum): from 4.9 min (72 atoms, 20 k-points, bands at 20 k-points) to 44 min (120 atoms, 50 k-points, bands at 22 k-points) on 16 vCPUs (Intel Xeon), summing to 69 min.", "r²SCAN single point with band energies, 2 runs (12 atoms, bands at 1 k-point, spin-polarised): 11 s (4×4×4 k-mesh) and 18 s (128 k-points) on 4 vCPUs (Intel Xeon).", "HSE06 single point with band energies (12 atoms, 4×4×4 k-mesh, bands at 3 k-points, spin-polarised): 54 s on 16 vCPUs (AMD EPYC).", "Together these used 156 vCPU-hours.", "These runs were for 7 cuts of its faces together."]}}